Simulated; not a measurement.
{"formula": "CaLaAl3O7", "space_group": "P2_1", "property": "effective masses", "method": {"name": "r²SCAN without spin–orbit coupling or phonons, as the bare bands' conductivity masses, averaged over each edge's carriers at 300 K", "program": "The DFT code and BoltzTraP2 26.3.1", "known_error": "We have no test on bands as narrow as its holes', whose masses depend strongly on the functional, and whose real carriers often hop as small polarons, while in our tests the electrons' masses of 12 semiconductors were 8% off HSE06's."}, "notes": ["A carrier's mass is the harmonic mean over directions.", "The distance to the next band is the least at one k-point, among the states within 0.1 eV of the edge.", "Coordinates of k are in the reciprocal axes of the conventional cell.", "The remaining notes are on the crystal's structure and ground state.", "The gap in r²SCAN is typically 20 to 30% too narrow, by our tests."], "caution": "The crystal's structure or ground state is in some doubt; see the notes after the results.", "structure": {"cell": {"a": 5.158, "b": 7.807, "c": 7.796, "beta": 90.33}, "sites": [["Ca", "2a", 0.0209, 0, 0.4196], ["La", "2a", 0.0043, 0.6762, 0.0959], ["Al", "2a", 0.4636, 0.194, 0.5991], ["Al", "2a", 0.4579, 0.4813, 0.8853], ["Al", "2a", 0.5007, 0.8364, 0.757], ["O", "2a", 0.2064, 0.9734, 0.1057], ["O", "2a", 0.2004, 0.6922, 0.3877], ["O", "2a", 0.3109, 1.0043, 0.6728], ["O", "2a", 0.298, 0.4148, 0.0762], ["O", "2a", 0.3174, 0.233, 0.4002], ["O", "2a", 0.3061, 0.6799, 0.8534], ["O", "2a", 0.3183, 0.3487, 0.7311]], "relaxed_in": "r²SCAN", "starting_structure": "a calculated one from the Materials Project"}, "values": {"electron_mass_mₑ": 0.56, "electron_masses_by_direction_mₑ": {"at 22° from [101]": 0.53, "along b": 0.57, "along [10−1]": 0.6}, "electron_density_of_states_mass_mₑ": 0.55, "effective_density_of_conduction_states_at_300_K_per_cm3": 1e+19, "conduction_bottom_at": "Γ", "distance_to_the_next_conduction_band_eV": 0.59, "hole_mass_mₑ": 6.6, "hole_masses_by_direction_mₑ": {"at 7° from a": 3.6, "at 7° from the normal to the ab plane": 9.0, "along b": 15}, "hole_density_of_states_mass_mₑ": 8.1, "effective_density_of_valence_states_at_300_K_per_cm3": 5.8e+20, "valence_top_at": "zone-boundary point k = (0.5, 0, −0.5)", "distance_to_the_next_valence_band_eV": 0.0}, "ground_state": {"method": "r²SCAN", "program": "dft", "energy_above_hull_meV_per_atom": 10, "magnetic_order": "none"}, "notes_on_the_results": {"notes": ["The remaining notes are on the crystal's structure and ground state.", "Learned potentials relaxed some other structures of this formula and put them higher, and DFT didn't calculate them, so one may still be lower."]}, "run_times": {"this_property": ["r²SCAN single point with band energies, 5 runs (24 atoms, 36 k-points): from 17 s (bands at 53 k-points) to 57 s (bands at 320 k-points) on 16 vCPUs (AMD EPYC), summing to 3.2 min.", "r²SCAN single point with band energies (24 atoms, 36 k-points, bands at 1 k-point): 19 s on 4 vCPUs (AMD EPYC).", "BoltzTraP2, band interpolation and Boltzmann transport (24 atoms, 7 bands, 490 irreducible k-points): 6 s on 4 vCPUs (AMD EPYC).", "Together these used 53 vCPU-minutes."]}}